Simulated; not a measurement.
{"formula": "KTl2Zn2F7", "space_group": "I4/mmm", "property": "lattice thermal conductivity", "of": {"temperature_K": 300}, "method": {"name": "the phonons' Boltzmann equation by relaxation times, with three-phonon and isotope scattering, and wave-like tunnelling between branches, on forces from r²SCAN", "program": "The DFT code and phono3py 4.13, with our own scripts for the force constants", "known_error": "In our tests near 300 K, some in PBEsol, crystals that were too anharmonic for this method or had imaginary modes came out at 0.3 to 4 times the measured value."}, "notes": ["The crystal is taken as perfectly ordered, and any mixing of its elements on one kind of site, as in a solid solution, would usually lower the conductivity, and greatly if their masses differ widely.", "An element's sites are numbered in the order in which the structure lists them.", "Wavevectors q are in the reciprocal axes of the conventional cell.", "The vibrations are calculated without spin–orbit coupling, which can shift them with such heavy atoms.", "The remaining notes are on the crystal's structure and ground state.", "Without spin–orbit coupling, the gap in r²SCAN of a halide of Tl or Pb is typically about 10% too narrow.", "With spin–orbit coupling a gap in r²SCAN is usually too narrow, so it needn't be nearer the real one than the gap without."], "caution": "Some of these results are doubtful; see the notes after them.", "structure": {"cell": {"a": 4.077, "c": 22.045}, "sites": [["K", "2a", 0, 0, 0], ["Tl", "4e", 0, 0, 0.1849], ["Zn", "4e", 0, 0, 0.4082], ["F", "2b", 0, 0, 0.5], ["F", "4e", 0, 0, 0.3178], ["F", "8g", 0, 0.5, 0.0901]], "relaxed_in": "r²SCAN", "starting_structure": "a calculated one, made by putting other elements into a structure from the Materials Project or the Crystallography Open Database and relaxing it with the learned potential PET-OMat"}, "values": {"conductivity_W_per_m_K": null}, "ground_state": {"method": "r²SCAN", "program": "dft", "energy_above_hull_meV_per_atom": 0, "magnetic_order": "none"}, "notes_on_the_results": {"notes": ["The conductivity isn't settled, since the fitted force constants give imaginary phonons, among them one of 12i cm⁻¹ at the zone-boundary point q = (0, 0, 1) (in the Brillouin zone of I4/mmm), moving the atoms mostly perpendicular to c, with 38% of its kinetic energy on F (19% on F3 and 15% on F2), 28% on Zn and 25% on Tl, so the crystal may be unstable at 0 K in this method, though the error from the fit or the k-points can be as large in a soft mode.", "With the imaginary modes simply left out, phono3py gives 1.1 W/(m K) at 300 K, as a mean over directions, with principal values from 0.50 to 1.3. That is by relaxation times and tunnelling, and without four-phonon scattering. It may be far off, and counts as no value. In our test in DFT, five real crystals with modes of up to 110i cm⁻¹ came out at 0.3 to 1.9 times their measured conductivities.", "Its harmonic spectrum, by frozen waves, leaves it unsettled whether any mode is imaginary. The lowest came out at 4i cm⁻¹ at the zone-boundary point q = (0, 0, 1)."]}, "run_times": {"this_property": ["Drawing of randomly displaced supercells: 2 s on 4 vCPUs (Intel Xeon).", "r²SCAN single point, 48 runs: from 4 s (48 atoms, 12 k-points) to 30 s (60 atoms, 2×2×2 k-mesh) on 16 vCPUs, summing to 10 min.", "r²SCAN single point, 32 runs: from 17 s (36 atoms, 6 k-points) to 29 s (36 atoms, 12 k-points) on 4 vCPUs (Intel Xeon), summing to 13 min.", "r²SCAN DFPT permittivity and Born charges with their ground state (12 atoms, 49 k-points, further k-points of its own for the field's response): 32 s on 4 vCPUs (Intel Xeon).", "phono3py, harmonic phonons, after a fit of force constants to given forces (12 atoms, 726 q-points): 34 s on 16 vCPUs (Intel Xeon).", "phono3py, phonon Boltzmann transport by relaxation times with three-phonon scattering, after a fit of force constants to given forces (12 atoms, 726 q-points): 2.1 min on 16 vCPUs (Intel Xeon).", "Together these used 4.3 vCPU-hours."]}}